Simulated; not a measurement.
{"formula": "Rh2VIn", "space_group": "I4/mmm", "property": "magnetic ground state among collinear orders", "method": {"name": "r²SCAN", "program": "dft", "known_error": "On metals of V to Ni other than oxides and halides in our tests, it told rightly whether a magnet has a net moment or is an antiferromagnet in 82 of 96, made strong magnets' net moments 14% too large on average, and gave moments to 13 of 22 that have no magnetic order. Its competing phases and elements may have used any of our builds. Put on one zero, their energies agreed within 0.13 meV per atom in nine of ten, but about one magnetic run in fifty ended in another state."}, "notes": ["The moments are spins alone, and a site's is that within a sphere whose radius is about 0.4 of its atom's shortest bond.", "Plain r²SCAN's moments in the antiferromagnetic metals that we tested were about right where the measured ones are large, but 1 to 2 μB too high where those are about 2 μB or less. Plain r²SCAN also gives moments, small or large, to many metals that have no magnetic order."], "caution": "Some of these results are doubtful; see the notes after them.", "structure": {"cell": {"a": 4.135, "c": 7.064}, "sites": [["Rh", "4d", 0, 0.5, 0.25], ["V", "2a", 0, 0, 0], ["In", "2b", 0, 0, 0.5]], "relaxed_in": "r²SCAN", "starting_structure": "a calculated one from the Alexandria database"}, "values": {"magnetic_order": "antiferromagnetic", "kind_of_order_is_decided_in_this_method": true, "net_moment_μB_per_formula_unit": 0.0, "site_moments_μB": {"V": [1.29, -1.29]}, "list_of_orders": [{"order": "the ground state's order (spins opposed in half of the V–V pairs at 4.13 Å, half at 4.58 Å and none at 7.05 Å)", "energy_meV_per_magnetic_atom": -8.8}, {"order": "spins opposed in half of the V–V pairs at 4.13 Å, half at 4.58 Å and all at 7.05 Å", "energy_meV_per_magnetic_atom": -0.6}, {"order": "parallel spins", "energy_meV_per_magnetic_atom": 0}, {"order": "spins opposed in all of the V–V pairs at 4.13 Å, half at 4.58 Å and none at 7.05 Å", "energy_meV_per_magnetic_atom": 6.0}]}, "ground_state": {"method": "r²SCAN", "program": "dft", "energy_above_hull_meV_per_atom": 54}, "notes_on_the_results": {"notes": ["By their coarse meshes of k-points, the list's energies can be several meV off.", "Spins are opposed in half of the V–V pairs at 4.14 Å and in half at 4.59 Å. The spins form (100) layers 2.1 Å apart, two up and two down.", "This is the lowest state found from eight collinear starts. The list's distances and energies, per V, are from rougher runs with fewer k-points, on the structure relaxed from parallel spins. With the two compared states relaxed and with the full k-points, this state lies 8.4 meV per V below parallel spins. The list leaves out further states, from +6.2 up.", "By our own fit to the orders' energies, the couplings compete. So a non-collinear order, which this search leaves out, may be lower."]}}